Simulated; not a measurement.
{"formula": "TiNiSb", "space_group": "F-43m", "property": "vacancy", "of": {"defect": "Ti vacancy", "charge": 0}, "method": {"name": "r²SCAN supercell, relaxed in a fixed cell", "program": "dft", "known_error": "In 25 pure metals the vacancy's energy was 0.3 eV from the measured one on average and up to 1.1 eV off; no alloy or metallic compound was checked, and of magnetic compounds only two oxides, whose O vacancies were 0.3 and 0.9 eV too high."}, "notes": ["It is in an antiferromagnetic supercell of 48 atoms that repeats every 9.4 Å.", "The values leave out spin–orbit coupling."], "caution": "The crystal's structure or ground state is in some doubt; see the notes after the results.", "structure": {"cell": {"a": 5.917}, "sites": [["Ti", "4a", 0, 0, 0], ["Ni", "4c", 0.25, 0.25, 0.25], ["Sb", "4b", 0.5, 0.5, 0.5]], "relaxed_in": "r²SCAN", "starting_structure": "a measured one from the Crystallography Open Database"}, "values": {"formation_energy_with_its_atom_put_in_its_element_eV": -0.51, "the_same_with_no_atom_moved_eV": -0.09, "element_as": "ω-Ti (space group P6/mmm, lower in r²SCAN than its usual form)", "change_of_net_moment_muB": 0.6}, "ground_state": {"method": "r²SCAN", "program": "dft", "energy_above_hull_meV_per_atom": 52, "magnetic_order": "antiferromagnetic"}, "notes_on_the_results": {"notes": ["Since its energy is below zero, the perfect crystal would give up some Ti to the element.", "Relaxing moves the nearest atoms: 4 Ni by 0.12 Å outwards; 6 Sb by 0.10 Å inwards.", "A learned potential (PET-OMat) gave DFT its first guess, and found no other low minimum by pushing the atoms around this vacancy.", "The remaining notes are on the crystal's structure and ground state.", "Learned potentials relaxed some other structures of this formula and put them higher, and DFT didn't calculate them, so one may still be lower.", "DFT often gives a metal weak moments that the real one lacks, so this one's may not be real."]}, "run_times": {"this_property": ["The learned potential PET-OMat, relaxations of a supercell with a vacancy (47 atoms, 1 defect position): 25 s on 16 vCPUs (Intel Xeon).", "r²SCAN relaxation in a fixed cell, 2 runs (3×3×3 k-mesh, spin-polarised, 4 steps): 1.7 min (47 atoms) and 3.0 min (48 atoms) on 16 vCPUs (AMD EPYC).", "r²SCAN single point, 4 runs (spin-polarised): from 52 s (6 atoms, 1,440 k-points) to 8.2 min (47 atoms, 180 k-points) on 16 vCPUs (AMD EPYC), summing to 13 min.", "r²SCAN single point (6 atoms, 216 k-points, spin-polarised): 23 s on 4 vCPUs (AMD EPYC).", "Together these used 4.9 vCPU-hours.", "Its runs, timed or not, include those on the perfect crystal, but not any shared ones behind its element's energy."]}}